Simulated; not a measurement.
{"formula": "C16H16CuN2S4", "space_group": "P2_1/c", "property": "relaxed structure and formation energy", "method": {"name": "r²SCAN+rVV10", "program": "dft", "known_error": "On molecular and organic crystals with hydrogen in our tests, none with a Hubbard U, it put 14 formation energies 0.1 eV per atom below their measured enthalpies, and made volumes 5% too small, on average. Its competing phases and elements may have used any of our builds. Put on one zero, their energies agreed within 0.13 meV per atom in nine of ten, but about one magnetic run in fifty ended in another state."}, "notes": ["The hull is built from a list of measured and predicted phases of these elements, in the same method. Most of those were relaxed by a learned potential and then loosely by DFT, which in a few left the potential's cell as it was.", "In our tests the cohesive energies of 22 transition metals missed by 0.4 eV per atom on average, and a compound carries its elements' errors in proportion.", "The formation energy leaves out zero-point energy, which matters with so much hydrogen.", "The cohesive energy is relative to free atoms, and not to free molecules.", "An organic compound can lie far above the hull and still keep, since its bonds change only over high barriers.", "The groups are judged by their atoms' distances, and leave out bonds to metals.", "A label such as H1 counts that element's sites, in the structure's order.", "Our list of phases has no other structure of this formula, so none was compared.", "Without a U, the gap in r²SCAN+rVV10 of a compound with moments on an open d shell can be several times too narrow.", "r²SCAN+rVV10 can choose the wrong magnetic order, or give one to a crystal that really has none."], "caution": "Some of these results are doubtful; see the notes after them.", "values": {"formation_energy_eV_per_atom": -0.009, "energy_above_hull_meV_per_atom": 183, "cohesive_energy_eV_per_atom": 4.8, "band_gap_eV": 0.84, "gap_is_direct": false, "least_direct_gap_eV": 1.9, "density_g_per_cm3": 1.64, "volume_Å3_per_atom": 11.14, "magnetic_order": "ferromagnetic", "kind_of_order_is_decided_in_this_method": false, "net_moment_μB_per_formula_unit": 1.0, "covalent_groups_of_non_metals_per_formula_unit": {"C8H8NS2": 2}, "dimensions_of_bonding": 0, "is_polar": false, "nearest_neighbours_Å": {"H–C": 1.08, "N–C": 1.33, "C–C": 1.39, "C–S": 1.72, "Cu–S": 2.28}, "neighbours": {"N": "3 C (1 at 1.33, 1 at 1.44 and 1 at 1.46 Å)", "H1, H2, H3, H4, H5, H6, H7 and H8": "1 C at 1.08 to 1.09 Å", "Cu": "4 S (2 at 2.28 and 2 at 2.33 Å) [CuS₄ square, angles 77 to 103°]", "C1, C2, C3, C4 and C6": "1 H at 1.08 to 1.09 Å and 2 C at 1.39 Å (C–C–C 119 to 121°)", "C5": "1 N at 1.33 Å and 2 S at 1.72 Å", "C7": "2 C at 1.39 Å and 1 N at 1.44 Å", "C8": "3 H at 1.09 Å and 1 N at 1.46 Å", "S1 and S2": "1 C at 1.72 Å and 1 Cu at 2.28 to 2.33 Å (C–S–Cu 83 to 85°)"}, "lowest_mixture_of_other_formulas": [{"formula": "C", "share_of_atoms": 0.359}, {"formula": "CH4", "space_group": "I-43m", "share_of_atoms": 0.256, "formation_energy_eV_per_atom": -0.258, "structure_is_from": "the Materials Project"}, {"formula": "(NH4)2S5", "space_group": "P2_1/c", "share_of_atoms": 0.192, "formation_energy_eV_per_atom": -0.3, "structure_is_from": "the Materials Project"}, {"formula": "(NH4)2S", "space_group": "Fm-3m", "share_of_atoms": 0.141, "formation_energy_eV_per_atom": -0.377, "structure_is_from": "OQMD"}, {"formula": "CuS", "space_group": "R-3m", "share_of_atoms": 0.051, "formation_energy_eV_per_atom": -0.291, "structure_is_from": "our own calculations"}], "energy_above_that_mixture_meV_per_atom": 183}, "structure": {"cell": {"a": 7.22, "b": 6.594, "c": 18.596, "beta": 101.16}, "sites": [["N", "4e", 0.4917, 0.2265, 0.1156], ["H", "4e", 0.031, 0.25, 0.7093], ["H", "4e", 0.0715, 0.2155, 0.3447], ["H", "4e", 0.2104, -0.013, 0.657], ["H", "4e", 0.2987, 0.0648, 0.9261], ["H", "4e", 0.315, 0.5755, 0.9176], ["H", "4e", 0.3995, 0.499, 0.8381], ["H", "4e", 0.4346, 0.737, 0.2388], ["H", "4e", 0.4519, 0.5226, 0.0741], ["Cu", "2a", 0, 0, 0], ["C", "4e", 0.1283, 0.1519, 0.7453], ["C", "4e", 0.1516, 0.1724, 0.8211], ["C", "4e", 0.23, 0.0046, 0.7159], ["C", "4e", 0.2778, 0.0486, 0.8671], ["C", "4e", 0.3276, 0.157, 0.0787], ["C", "4e", 0.3561, 0.6209, 0.2615], ["C", "4e", 0.3803, 0.5956, 0.337], ["C", "4e", 0.4391, 0.5683, 0.8921], ["S", "4e", 0.1609, 0.1939, 0.5247], ["S", "4e", 0.2629, 0.5932, 0.5818]], "relaxed_in": "r²SCAN+rVV10", "before_relaxation": {"source": "a measured one from the Crystallography Open Database", "space_group": "P2_1/c", "cell": {"a": 7.607, "b": 6.583, "c": 19.093, "beta": 105.99}, "sites": [["N", "4e", 0.4915, 0.222, 0.1143], ["H", "4e", 0.036, 0.2433, 0.7147], ["H", "4e", 0.0721, 0.2475, 0.3398], ["H", "4e", 0.2092, 0.0191, 0.6664], ["H", "4e", 0.2891, 0.0434, 0.9178], ["H", "4e", 0.3494, 0.5741, 0.9183], ["H", "4e", 0.3951, 0.5118, 0.8442], ["H", "4e", 0.4252, 0.6927, 0.2439], ["H", "4e", 0.4525, 0.5121, 0.0795], ["Cu", "2a", 0, 0, 0], ["C", "4e", 0.1226, 0.1567, 0.7462], ["C", "4e", 0.1449, 0.1631, 0.8204], ["C", "4e", 0.2261, 0.0243, 0.7176], ["C", "4e", 0.2731, 0.0395, 0.8667], ["C", "4e", 0.3288, 0.1538, 0.0776], ["C", "4e", 0.3544, 0.6008, 0.2633], ["C", "4e", 0.3774, 0.5895, 0.3374], ["C", "4e", 0.4448, 0.5708, 0.8927], ["S", "4e", 0.1639, 0.1975, 0.5209], ["S", "4e", 0.265, 0.5948, 0.5829]]}}, "measured": ["Measured at 200 K: a = 7.607 Å, b = 6.583 Å, c = 19.093 Å and β = 105.99° (Onwudiwe et al., Zeitschrift für Kristallographie - New Crystal Structures, 2015; COD 8107638). The relaxed volume is 5.5% smaller. In the measured cell, the relaxed fractional coordinates put every atom but H within 0.14 Å of its measured place, and every H within 0.33 Å. A measured place of H is often rough, above all where it was found with X-rays, which hardly see H and put it too near the atom that it is bonded to."], "notes_on_the_results": {"notes": ["DFT reaches this structure both by itself and after a learned potential has taken the relaxation's first steps. No distortion of lower symmetry was looked for, except any that an order of spins or orbitals brings, so the crystal may be unstable against one.", "Another state ties with parallel spins, which are shown by convention.", "The lowest orders that were compared lie within 1 meV per magnetic atom of each other, so in this method the crystal would order only below about 10 K, if at all, unless other pairs of spins couple more strongly.", "Its volume ends 5% smaller than in the measured structure from which it began. The calculation leaves out thermal and zero-point expansion.", "The strongest bonds, judged by their lengths, form separate CuC₁₆N₂H₁₆S₄ groups, and the shortest contact between those is H–H at 2.43 Å. Between atoms other than H it is N–C at 3.40 Å.", "The formation energy is relative to N₂ molecules, H₂ molecules, fcc Cu, graphite and orthorhombic S₈.", "The CuS in the mixture lies 8 meV per atom below a measured form, which is in space group P6_3/mmc (COD 9009723).", "The magnetic order is undecided, since the lowest states are too close to rank with confidence.", "The gap depends on the order: in r²SCAN+rVV10 and on the same k-points, another state, with opposed spins and no net moment, has a gap that is 0.09 eV wider.", "The band gap runs from the top of the valence bands at Γ in the majority spin to the bottom of the conduction bands at the zone-boundary point k = (0.5, 0.5, 0) in the other. The least direct gap within one spin lies at Γ. Here k is in the reciprocal axes of the conventional cell."]}, "run_times": {"relaxation_and_ground_state": ["The learned potential PET-MAD, first guess at the structure, which DFT may not use (78 atoms): 45 s on 4 vCPUs (AMD EPYC).", "r²SCAN+rVV10 single point, 25 runs: from 11 s (78 atoms, 16 k-points, spin-polarised, light settings) to 1.8 min (156 atoms, 24 k-points, spin-polarised, light settings) on 16 vCPUs, summing to 19 min.", "r²SCAN+rVV10 relaxation, 10 runs (spin-polarised): from 23 s (78 atoms, 50 k-points, 2 steps) to 4.1 min (78 atoms, 24 k-points, 13 steps) on 16 vCPUs, summing to 20 min.", "r²SCAN+rVV10 single point with band energies, 2 runs (78 atoms, 50 k-points, spin-polarised): 64 s (bands at 81 k-points) and 83 s (bands at 26 k-points) on 16 vCPUs.", "Together these used 11 vCPU-hours."]}}